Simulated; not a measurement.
{"formula": "Ca11Al14O32", "space_group": "C2", "property": "point defect", "of": {"defect": "Sm on Ca's site", "site": ["Ca", "4c", 0.1338, 0.3558, 0.3882]}, "method": {"name": "HSE06 supercell at one k-point, with the atoms held where r²SCAN left them after a search in PBEsol, and corrected for its size, with the 4f electrons of Sm held in the core, as many as Sm³⁺ has", "program": "VASP 6.6.1, with our DFT code for the band gap and the permittivities, and pydefect 0.10.1 for the correction", "known_error": "This sort of defect wasn't checked systematically, but donors' levels deeper than 0.1 eV were 0.3 eV from measured ones on average, and anion vacancies' 0.5 eV; any level at which the 4f shell of Sm gains or loses an electron is missing, and so is any charge that needs one."}, "notes": ["Only the nearest neighbours are listed, so longer bonds may be left out.", "The remaining notes are on the crystal's structure and ground state.", "The gap in r²SCAN is typically 20 to 30% too narrow, by our tests."], "caution": "Some of these results are doubtful; see the notes after them.", "values": {"host_band_gap_eV": 4.9, "stable_charges": [1, 0], "transition_levels": [{"charges": "+1/0", "above_valence_band_eV": null, "below_conduction_band_eV": null}]}, "structure": {"cell": {"a": 16.972, "b": 11.986, "c": 11.945, "beta": 134.74}, "sites": [["Ca", "2a", 0, 0, 0], ["Ca", "2a", 0, 0.4742, 0], ["Ca", "2b", 0, 0.7275, 0.5], ["Ca", "4c", 0.1124, 0.8637, 0.8609], ["Ca", "4c", 0.1338, 0.3558, 0.3882], ["Ca", "4c", 0.2477, 0.1111, 0.6321], ["Ca", "4c", 0.2499, 0.6098, 0.8871], ["Al", "2a", 0, 0.7359, 0], ["Al", "2b", 0, 0.9886, 0.5], ["Al", "4c", 0.017, 0.5936, 0.2498], ["Al", "4c", 0.0176, 0.1269, 0.2868], ["Al", "4c", 0.1255, 0.3592, 0.8735], ["Al", "4c", 0.2263, 0.8772, 0.2124], ["Al", "4c", 0.2325, 0.8434, 0.7496], ["Al", "4c", 0.2492, 0.6098, 0.6251], ["O", "4c", 0.0325, 0.2602, 0.7382], ["O", "4c", 0.0434, 0.4652, 0.8492], ["O", "4c", 0.0556, 0.6449, 0.1548], ["O", "4c", 0.0622, 0.0582, 0.4525], ["O", "4c", 0.0644, 0.6787, 0.748], ["O", "4c", 0.0683, 0.0458, 0.8844], ["O", "4c", 0.0948, 0.8274, 0.034], ["O", "4c", 0.1008, 0.8968, 0.6555], ["O", "4c", 0.1475, 0.5534, 0.436], ["O", "4c", 0.1497, 0.1633, 0.3613], ["O", "4c", 0.1805, 0.4235, 0.2456], ["O", "4c", 0.1918, 0.0145, 0.2232], ["O", "4c", 0.1926, 0.7106, 0.6571], ["O", "4c", 0.2148, 0.4128, 0.8607], ["O", "4c", 0.2174, 0.3052, 0.0659], ["O", "4c", 0.2189, 0.2957, 0.6302]], "relaxed_in": "r²SCAN", "starting_structure": "a calculated one from the Materials Project"}, "ground_state": {"method": "r²SCAN", "program": "our DFT code", "energy_above_hull_meV_per_atom": 14, "magnetic_order": "none"}, "notes_on_the_results": {"notes": ["Charges from +1 to −1 were calculated, in a supercell of 57 atoms whose images lie 10.4 Å apart. There, at one mean-value k-point, away from Γ, VASP relaxed ten defect structures with PBEsol, and then, with r²SCAN, the best at each charge that the defect held. A relaxation stops, often at its first step in the second functional, once it is predicted to gain under 4 meV more in the first or 8 meV in the second, and that gain is counted. One that runs out of steps may have up to 50 meV left. The size correction (after Kumagai and Oba) uses a static permittivity of 5.8 to 6.3 by axis. Of three sites it is on the one that is lowest at a charge of +1, by 0.29 and 0.37 eV in PBEsol. Its other charges were started only there, and on another site its levels may differ. Of the seven sites that Ca has, only three were calculated.", "VASP then ran HSE06 on two of the defect's structures and on the perfect cell, with the atoms held. Those are the states that were stable in r²SCAN or might become so, and the hybrid hasn't tested any other charge. The valence-band top is the perfect cell's highest level, moved by r²SCAN's step from its k-point to the true top, and the gap of 4.9 eV is HSE06's by our DFT code.", "A carrier is widely spread in the hybrid. In so small a cell its exchange with itself and the size correction then make its level too deep, so that isn't settled.", "As the Fermi level rises through the gap, the defect's charge goes from +1 to 0. (+1/0) isn't settled, and came out 4.73 eV above the valence-band top and 0.17 eV below the conduction-band bottom. No negative state was found to be stable in the gap.", "Counting from the valence-band top, the study from r²SCAN's energies, in the same gap, has (+1/0) at 4.89 eV.", "At a charge of +1, it has 6 O at 2.21 to 2.50 Å, where Ca had 6 O at 2.26 to 2.61 Å. At a charge of 0, with one unpaired electron and 33% of the atoms' spin on one Sm and five Ca, it has 6 O at 2.21 to 2.49 Å, where Ca had 6 O at 2.26 to 2.61 Å.", "At a charge of 0 a carrier has a wide orbital, which in so small a cell gains up to 0.15 eV too much by exchange with itself, so it may be bound that much less.", "The 4f electrons of Sm are held in the core, so any band edge, level or trapping that they would bring is left out. At a charge of −1 the extra electrons spread widely from each of the search's usual starting structures that settled in PBEsol, whose conduction band lies too low. So four distorted starting structures were relaxed again at a k-point where that band lies 0.68 eV higher. None gave a settled structure with those electrons localised in the gap. A DX centre isn't ruled out.", "HSE06 often makes so wide a gap too narrow, by a few tenths of an eV or, in the widest, by over 2 eV, so levels may lie further from one edge or both than is given, and one just inside the true gap may be missed."]}, "run_times": {"this_property": ["Our DFT code, r²SCAN single point (57 atoms, 16 k-points): 16 s on 16 vCPUs (AMD EPYC).", "Our DFT code, HSE06 single point (57 atoms, 2×2×2 k-mesh): 3.5 min on 32 vCPUs (AMD EPYC).", "Our DFT code, r²SCAN single point with band energies (57 atoms, 3×3×3 k-mesh, bands at 4 k-points): 28 s on 16 vCPUs (AMD EPYC).", "Our DFT code, r²SCAN DFPT Γ-point phonons, permittivity and Born charges with their ground state (57 atoms, 16 k-points, further k-points of its own for the field's response): 6.4 min on 16 vCPUs (AMD EPYC).", "pydefect, finite-size charge corrections, 12 runs: 2 to 3 s each on 4 vCPUs (AMD EPYC), summing to 25 s.", "Its runs, timed or not, include those on the perfect crystal, and the semilocal search for the defect's structures."]}}